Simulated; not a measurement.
{"formula": "Mg3Se2S", "space_group": "Cc", "property": "Seebeck coefficient against doping and temperature", "of": {"carriers": "holes"}, "method": {"name": "Boltzmann equation at a constant relaxation time, on r²SCAN's bands with spin–orbit coupling and without rVV10", "program": "The DFT code and BoltzTraP2 26.3.1"}, "notes": ["BoltzTraP2 interpolated the bands from 197 k-points that symmetry leaves distinct, and misses further points near the edges by about 1 meV.", "Each mass is that of one parabolic band with as many holes and the same conductivity or Seebeck coefficient.", "The values without an axis are for grains of all orientations side by side. In so low a symmetry the axes are the conductivity's principal ones, which are found anew at each doping and temperature.", "While one sign of carrier conducts, the coefficient depends on how the relaxation time changes with energy, and not on its length. The second set of values has scattering in proportion to the density of states, which in doped crystals missed measurements by more, nearly always falling short, and sometimes had the wrong sign.", "Doping only moves the Fermi level in the static crystal's bands, which is crude at 10²¹ per cm³. Phonon drag and polarons are left out, and whether the crystal can be so doped or so heated isn't calculated.", "The remaining notes are on the crystal's structure and ground state.", "The gap in r²SCAN+rVV10 is typically 20 to 30% too narrow, by our tests."], "caution": "Some of these results are doubtful; see the notes after them.", "values": {"net_doping_per_cm3": [1e+18, 1e+19, 1e+20, 1e+21], "seebeck_coefficient_microvolt_per_K": {"300 K": [627, 431, 247, 99], "600 K": [733, 535, 339, 154], "900 K": [779, 581, 383, 191]}, "seebeck_coefficient_with_scattering_by_density_of_states_microvolt_per_K": {"300 K": [507, 312, 144, 49], "600 K": [646, 448, 257, 101], "900 K": [714, 516, 320, 141]}, "seebeck_coefficient_by_axis_microvolt_per_K": {"best conducting": {"300 K": [610, 414, 233, 93], "600 K": [722, 524, 329, 148], "900 K": [770, 571, 374, 182]}, "second": {"300 K": [650, 454, 268, 111], "600 K": [749, 551, 354, 163], "900 K": [789, 591, 393, 198]}, "third": {"300 K": [645, 448, 258, 96], "600 K": [736, 538, 341, 155], "900 K": [787, 588, 391, 200]}}, "conductivity_over_relaxation_time_1e18_per_ohm_m_s": {"300 K": [0.016, 0.16, 1.5, 13], "600 K": [0.012, 0.12, 1.2, 11], "900 K": [0.0099, 0.099, 0.98, 8.9]}, "conductivity_over_relaxation_time_by_axis_1e18_per_ohm_m_s": {"best conducting": {"300 K": [0.026, 0.26, 2.4, 18], "600 K": [0.018, 0.18, 1.8, 15], "900 K": [0.014, 0.14, 1.4, 12]}, "second": {"300 K": [0.012, 0.12, 1.2, 11], "600 K": [0.011, 0.11, 1.1, 9.9], "900 K": [0.0092, 0.092, 0.91, 8.5]}, "third": {"300 K": [0.0092, 0.092, 0.92, 8.1], "600 K": [0.0077, 0.077, 0.76, 6.7], "900 K": [0.0064, 0.064, 0.63, 5.8]}}, "fermi_level_below_the_valence_band_top_eV": {"300 K": [-0.11, -0.05, 0.01, 0.11], "600 K": [-0.3, -0.18, -0.06, 0.08], "900 K": [-0.52, -0.34, -0.16, 0.04]}, "conductivity_mass_in_electron_masses": {"300 K": [1.8, 1.8, 1.9, 2.2], "600 K": [2.3, 2.3, 2.4, 2.7], "900 K": [2.9, 2.9, 2.9, 3.2]}, "seebeck_mass_in_electron_masses": {"300 K": [2.8, 2.8, 3.1, 3.6], "600 K": [3.2, 3.2, 3.2, 3.2], "900 K": [3.1, 3.1, 3.0, 3.0]}, "highest_power_factor_over_relaxation_time_1e10_W_per_m_K2_s": {"300 K": 13, "600 K": 25, "900 K": 32}, "doping_at_that_power_factor_per_cm3": {"300 K": 6e+20, "600 K": 8e+20, "900 K": 1e+21}, "seebeck_coefficient_at_that_power_factor_microvolt_per_K": {"300 K": 133, "600 K": 172, "900 K": 191}, "gap_of_these_bands_eV": 3.45}, "structure": {"cell": {"a": 7.143, "b": 12.379, "c": 7.138, "beta": 109.4}, "sites": [["Mg", "4a", 0, 0.0774, 0], ["Mg", "4a", 0.0032, 0.2436, 0.5133], ["Mg", "4a", 0.0176, 0.4162, 0.0138], ["Se", "4a", 0.3811, 0.0839, 0.1337], ["Se", "4a", 0.3824, 0.2525, 0.6336], ["S", "4a", 0.3818, 0.4186, 0.1342]], "relaxed_in": "r²SCAN+rVV10", "starting_structure": "a calculated one from the Alexandria database"}, "ground_state": {"method": "r²SCAN+rVV10", "program": "dft", "energy_above_hull_meV_per_atom": 39, "magnetic_order": "none"}, "notes_on_the_results": {"notes": ["The bands have a gap of 3.45 eV, against a gap of 3.54 eV without spin–orbit coupling.", "Within 0.3 eV of their top, the valence bands have maxima at Γ (one valley), at Γ (one valley, 0.04 eV lower), at the zone-boundary point k = (0, 1, 0) (one valley, 0.23 eV lower) and at the zone-boundary point k = (0, 0, 0.5) (one valley, 0.28 eV lower). Here k is in the reciprocal axes of the conventional cell. Valleys with a barrier of under 15 meV between them count as one.", "The highest power factor is sought among the dopings of 10¹⁷ to 10²¹ per cm³ that give the coefficient the carriers' own sign, and leave the Fermi level within 0.5 eV of the gap. At 900 K it is still rising at one of those limits."], "on_the_method": {"known_error": "In our only tests with gaps over 1 eV in r²SCAN, on three oxides and TiCoSb, whose gaps reach 2.2 eV, it fell short of all 14 measured coefficients, typically by a third."}}, "run_times": {"this_property": ["r²SCAN single point (12 atoms, 36 k-points): 11 s on 4 vCPUs (Intel Xeon Platinum 8488C).", "r²SCAN single point (12 atoms, 135 k-points): 3 s on one H100 GPU.", "r²SCAN single point with band energies, 2 runs (12 atoms, 36 k-points): 11 s (bands at 13 k-points) and 34 s (bands at 78 k-points) on 4 vCPUs.", "r²SCAN+SOC single point with band energies, 3 runs (12 atoms, 36 k-points): from 30 s (bands at 42 k-points) to 74 s (bands at 137 k-points) on 16 vCPUs (AMD EPYC), summing to 2.4 min.", "BoltzTraP2, band interpolation and Boltzmann transport (12 atoms, 24 bands, 197 irreducible k-points): 7 s on 4 vCPUs (Intel Xeon).", "BoltzTraP2, band interpolation and search for valleys (12 atoms, 24 bands, 197 irreducible k-points): 4 s on 4 vCPUs (Intel Xeon).", "Together these used 42 vCPU-minutes and 3 s of an H100."]}}